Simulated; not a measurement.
{"material": "amorphous Mo₅₈Ta₄₂", "family": "amorphous metals", "design": {"base": "Mo", "second": "Ta", "second_percent": 42, "third": null, "third_percent": 0, "fourth": null, "fourth_percent": 0}, "nominal_atomic_percent": {"Mo": 58.0, "Ta": 42.0}, "method": "One cell of this glass, which learned potentials quenched from the melt and DFT then relaxed. One cell's values scatter about the glass's. So fast a quench leaves more disorder than a real glass has, and the composition may really crystallise or unmix. VASP then calculated the cells in r²SCAN at one k-point, without spin. A cell counts as relaxed if no force is over 0.15 eV/Å. For the moduli, our DFT code relaxed the atoms of this cell further, to a tolerance of 0.01 eV/Å, in r²SCAN at one k-point, at VASP's volume and with spin treated as in VASP. No atom moved by more than 0.02 Å. Our DFT code then relaxed the atoms again under each of six strains, at ±1%. A cell gives no moduli if an atom then moves by over 0.15 Å. One k-point is coarse for a metal, so a finer mesh could move the moduli either way. The moduli are Voigt's averages, an upper bound. Neighbours are counted within the mean of their solid-angle shells, and their means are over the atoms. The mean bond length averages each kind of bond's median. The formation energy is from the elements' crystals and molecules, whose runs had their own cutoff and k-meshes, with no correction.", "check_against_measurements": {"summary": "Against measurements on amorphous metals, this method's mean error, and its root-mean-square error in a change, were: density 3% high and 9% (31 cases); Young's modulus 9% low and 17% (58 cases, and 2 with no value). Over amorphous materials of all sorts, they were 1% high and 2% for 50 bond lengths, and 1% high and 13% for 53 coordination numbers. No formation energy or thermal conductivity was compared. Magnetisations were compared almost only for alloys rich in Fe, Co and Ni. The spins start parallel, so a dilute alloy can keep a moment here and really be no ferromagnet, as Co₄₅Y₅₅ did, with 0.12 T. Moduli for which DFT relaxed the atoms under strain, as here, weren't compared with measurements. In those that were, a learned potential proposed how the atoms shift, which relaxes them less fully, and so gives stiffer values. So this record's method is probably further below measured moduli, on average, than that comparison shows.", "properties": {"density": {"bar": "missed, with an error in a change of 9%, against a bar of 5.5% and 80% for predicting no change", "least_change_taken_as_resolved": "10%"}, "Young's modulus": {"bar": "unchecked", "least_change_taken_as_resolved": "22%"}}}, "atoms_in_the_cell": {"Mo": 58, "Ta": 42}, "density_g_per_cm3": 12.762, "youngs_modulus_gpa": 111.581, "mean_coordination": 12.84, "mean_bond_length_angstrom": 2.938, "formation_energy_ev_per_atom": 0.227, "bulk_modulus_gpa": 216.613, "shear_modulus_gpa": 39.452, "failures": [], "structure_from_the_learned_potential": {"cubic_cell_side_angstrom": 11.969, "positions_angstrom": {"Mo": [[1.894, 9.973, 1.273], [8.403, 5.418, 0.12], [5.866, 11.749, 3.285], [4.006, 6.751, 10.723], [5.481, 11.463, 10.585], [1.965, 8.571, 8.848], [6.812, 3.958, 5.211], [10.707, 11.105, 5.185], [8.193, 3.732, 9.588], [9.777, 6.411, 2.498], [0.632, 0.912, 9.112], [9.822, 8.494, 4.186], [4.938, 8.272, 3.974], [4.471, 9.218, 10.975], [9.664, 7.577, 0.003], [5.935, 1.488, 5.367], [10.5, 2.322, 8.428], [8.706, 11.607, 3.373], [5.413, 5.001, 0.73], [11.41, 5.474, 11.912], [6.811, 6.064, 7.526], [11.454, 7.408, 9.516], [5.913, 8.766, 6.508], [7.538, 4.678, 2.618], [11.296, 10.887, 2.471], [5.485, 2.227, 11.014], [5.85, 9.927, 1.419], [10.138, 11.913, 10.24], [0.042, 10.133, 9.475], [9.397, 1.811, 5.59], [1.066, 6.414, 7.318], [11.594, 4.091, 6.048], [1.462, 0.51, 2.231], [3.628, 1.141, 3.706], [4.149, 7.522, 8.253], [5.437, 0.539, 7.974], [7.876, 1.142, 10.312], [4.236, 10.262, 8.231], [6.927, 0.385, 0.983], [3.072, 1.153, 6.832], [10.35, 2.857, 11.098], [7.513, 10.948, 8.648], [5.636, 3.277, 7.934], [3.085, 2.611, 0.6], [0.428, 2.859, 1.282], [2.161, 5.232, 5.258], [11.891, 7.693, 1.836], [1.568, 2.615, 4.613], [1.691, 3.418, 7.69], [8.647, 9.008, 6.634], [3.617, 4.044, 10.335], [2.82, 3.94, 2.852], [3.818, 5.004, 7.998], [3.387, 10.182, 3.184], [7.158, 7.275, 2.259], [11.531, 8.88, 6.872], [8.8, 4.316, 7.099], [9.962, 3.654, 1.656]], "Ta": [[8.956, 9.464, 1.764], [4.986, 5.497, 3.268], [11.113, 9.877, 11.884], [0.756, 0.551, 11.751], [10.124, 11.567, 7.643], [8.763, 6.359, 9.509], [11.089, 1.843, 3.633], [6.104, 5.258, 10.064], [1.537, 8.004, 11.6], [4.621, 6.253, 5.824], [2.224, 5.373, 0.693], [7.465, 6.636, 4.946], [0.133, 1.368, 6.431], [4.085, 3.365, 5.453], [0.212, 4.867, 2.932], [6.59, 8.426, 9.076], [1.415, 10.849, 7.244], [2.647, 8.516, 5.982], [1.552, 11.76, 4.663], [9.602, 4.484, 4.438], [0.67, 9.316, 4.048], [7.617, 11.402, 5.959], [8.019, 10.384, 11.313], [7.652, 2.923, 0.363], [7.232, 9.427, 4.11], [7.815, 1.787, 7.545], [6.739, 7.668, 11.689], [9.482, 9.102, 9.245], [4.462, 10.949, 5.554], [9.796, 0.645, 0.932], [3.263, 1.375, 9.784], [11.925, 6.797, 4.868], [5.38, 2.561, 2.327], [1.63, 5.813, 9.808], [1.022, 3.232, 10.581], [3.97, 0.086, 0.752], [4.294, 7.678, 1.357], [11.128, 4.79, 8.877], [8.09, 2.138, 3.183], [2.394, 7.147, 3.253], [9.984, 6.697, 6.925], [2.42, 10.737, 10.446]]}}, "structure_relaxed_by_dft": {"cubic_cell_side_angstrom": 11.965, "positions_angstrom": {"Mo": [[1.908, 9.893, 1.281], [8.414, 5.416, 0.122], [5.828, 11.707, 3.339], [4.051, 6.733, 10.716], [5.478, 11.482, 10.623], [2.012, 8.555, 8.831], [6.776, 3.973, 5.287], [10.665, 11.063, 5.205], [8.195, 3.713, 9.616], [9.751, 6.409, 2.522], [0.654, 0.884, 9.079], [9.855, 8.479, 4.197], [4.957, 8.31, 3.926], [4.517, 9.203, 10.922], [9.736, 7.578, 0.021], [5.951, 1.508, 5.39], [10.502, 2.292, 8.441], [8.79, 11.619, 3.274], [5.399, 5.026, 0.72], [11.399, 5.463, 11.838], [6.751, 5.998, 7.523], [11.463, 7.388, 9.526], [5.88, 8.748, 6.464], [7.524, 4.686, 2.68], [11.358, 10.914, 2.421], [5.452, 2.175, 11.086], [5.894, 9.963, 1.396], [10.077, 11.932, 10.217], [0.067, 10.144, 9.422], [9.437, 1.792, 5.606], [1.093, 6.372, 7.293], [11.591, 4.143, 6.062], [1.464, 0.636, 2.247], [3.656, 1.184, 3.705], [4.158, 7.446, 8.266], [5.397, 0.496, 7.986], [7.83, 1.158, 10.386], [4.274, 10.198, 8.224], [6.957, 0.368, 1.044], [3.04, 1.164, 6.857], [10.304, 2.871, 11.039], [7.42, 10.888, 8.609], [5.633, 3.179, 8.045], [3.074, 2.577, 0.602], [0.405, 2.903, 1.261], [2.152, 5.235, 5.173], [11.83, 7.769, 1.821], [1.547, 2.652, 4.625], [1.703, 3.406, 7.716], [8.645, 9.062, 6.6], [3.621, 4.032, 10.326], [2.782, 3.918, 2.865], [3.814, 4.96, 7.953], [3.362, 10.167, 3.216], [7.127, 7.309, 2.198], [11.585, 8.866, 6.871], [8.792, 4.283, 7.104], [9.93, 3.661, 1.667]], "Ta": [[9.024, 9.462, 1.742], [4.923, 5.531, 3.218], [11.085, 9.932, 11.825], [0.723, 0.56, 11.73], [10.157, 11.533, 7.641], [8.782, 6.31, 9.51], [11.097, 1.858, 3.639], [6.117, 5.235, 10.059], [1.551, 7.999, 11.614], [4.576, 6.27, 5.778], [2.236, 5.377, 0.687], [7.42, 6.637, 4.931], [0.135, 1.392, 6.439], [4.071, 3.34, 5.536], [0.164, 4.92, 2.878], [6.667, 8.33, 8.983], [1.449, 10.83, 7.193], [2.651, 8.519, 5.986], [1.57, 11.769, 4.633], [9.588, 4.496, 4.46], [0.666, 9.318, 4.105], [7.631, 11.411, 5.937], [8.016, 10.408, 11.303], [7.605, 2.956, 0.451], [7.3, 9.455, 4.088], [7.831, 1.696, 7.603], [6.776, 7.674, 11.632], [9.476, 9.07, 9.249], [4.446, 10.96, 5.575], [9.853, 0.716, 0.924], [3.223, 1.377, 9.819], [11.918, 6.814, 4.851], [5.365, 2.575, 2.307], [1.634, 5.834, 9.811], [1.002, 3.25, 10.582], [3.919, 0.031, 0.762], [4.26, 7.767, 1.329], [11.121, 4.768, 8.839], [8.033, 2.113, 3.303], [2.371, 7.175, 3.204], [9.969, 6.706, 6.927], [2.451, 10.738, 10.479]]}}, "run_times": ["tight r²SCAN relaxation in our DFT code, 6 runs (100 atoms): 59 to 89 s each on 16 vCPUs (AMD EPYC, Intel Xeon).", "r²SCAN relaxations in our DFT code at a strain of each sign, 36 runs (100 atoms): 100 to 295 s each on 16 vCPUs (AMD EPYC, Intel Xeon)."]}